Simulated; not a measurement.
{"formula": "Cr2Te2ICl", "space_group": "Pmm2", "property": "band gap", "method": {"name": "HSE06, without phonons or spin–orbit coupling", "program": "dft", "known_error": "In our tests HSE06 left no gap in two magnets that are measured to have one of about 1 eV or more."}, "notes": ["The calculation keeps the crystal's symmetry, so it could miss a gap that needs orbitals or charges to order, or atoms to pair.", "The remaining notes are on the crystal's structure and ground state.", "Without a U, r²SCAN+rVV10 can turn an insulating oxide or halide with moments into a metal.", "r²SCAN+rVV10 can give a metal moments that are too large, or that the real one lacks, and can choose the wrong order.", "r²SCAN's large moments on Cr made several metals' volumes over 5% too large in our tests."], "caution": "The crystal's structure or ground state is in some doubt; see the notes after the results.", "structure": {"cell": {"a": 3.778, "b": 5.461, "c": 7.938}, "sites": [["Cr", "1a", 0, 0, 0], ["Cr", "1d", 0.5, 0.5, 0.2994], ["Te", "1b", 0, 0.5, 0.0551], ["Te", "1c", 0.5, 0, 0.2472], ["I", "1b", 0, 0.5, 0.5429], ["Cl", "1c", 0.5, 0, 0.8077]], "relaxed_in": "r²SCAN+rVV10", "starting_structure": "a calculated one, made by putting other elements into a structure from the Materials Project or the Crystallography Open Database and relaxing it with the learned potential PET-OMat"}, "values": {"band_gap_eV": 0.0}, "ground_state": {"method": "r²SCAN+rVV10", "program": "dft", "energy_above_hull_meV_per_atom": 37, "band_gap_eV": 0.0, "band_gap_with_spin_orbit_eV": 0.0, "magnetic_order": "ferromagnetic", "kind_of_order_is_decided_in_this_method": false}, "notes_on_the_results": {"notes": ["The valence and conduction bands overlap, by at least 0.28 eV.", "It isn't counted as a half-metal in HSE06: the majority spin has a gap of 0.15 eV, but the Fermi level lies at or beyond its upper edge.", "The remaining notes are on the crystal's structure and ground state.", "The crystal's relaxation moved far from the starting structure.", "The magnetic order is undecided, since the lowest states are too close to rank with confidence."]}, "run_times": {"this_property": ["HSE06 single point with band energies, 2 runs (6 atoms, 108 k-points, bands at 6 k-points, spin-polarised): 46 to 81 s each on 16 vCPUs.", "PBEsol+U single point, 2 runs (6 atoms, 16 k-points, spin-polarised): 8 to 14 s each on 4 vCPUs (Intel Xeon).", "PBEsol+U search for the lowest filling of the orbitals (6 atoms, 16 k-points, spin-polarised, light settings): 13 s on 4 vCPUs (Intel Xeon).", "Together these used 36 vCPU-minutes."]}}